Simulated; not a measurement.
{"property": "binding energies and charge levels of a defect pair", "host": "4H-SiC", "formula": "SiC", "space_group": "P6_3mc", "defect": "N on a site of C next to P on a site of Si", "symbol": "N_C–P_Si", "method": "The defects' values and the gaps are calculated by DFT, and not measured. The main ones are the hybrid HSE06's, with r²SCAN's beside them where those were obtained. The program is the DFT code, a plane-wave PAW code, at 420 eV, with one mean-value k-point in each supercell. In every functional the cell is held at r²SCAN's lattice, and the host's sites and the distances between them are r²SCAN's. At each charge r²SCAN relaxed many starts in the small cell (sites, bonds made or broken, spins and random moves), and the best of those in the main cell. HSE06 then relaxed the best few at the charges that might be stable, with further starts where a carrier might settle on one atom. In the main cell the lowest states' energies add r²SCAN's change from that k-point to a 2×2×2 mesh. Charged cells have Kumagai and Oba's correction (Phys. Rev. B 89, 195205), by our own code, with the static permittivity. Band edges are the perfect crystal's in the same functional, a hybrid's from a coarse mesh plus r²SCAN's change to a fine one, and they aren't shifted to the measured gap. As a check of the size, r²SCAN's lowest structures were relaxed again in the large cell. There is no spin–orbit coupling, dispersion term or vibrational energy. Each run's spin is collinear and fixed. Open shells with no net spin were tried only on dangling bonds in a covalent crystal, or where some moments had turned over by themselves. Holes on separate anions were mostly tried only with parallel spins, so their net spin is undecided.", "known_error": "Against 60 measured levels of pairs, most of them in Si and none a deep one in an oxide, this method's HSE06 missed by 0.09 eV on average and by at most 0.42, so close levels or spins may be in the wrong order, and 14 of the 60 came out metastable or at or beyond a band's edge. Against 18 measured binding energies HSE06 missed by 0.21 eV on average and by at most 0.74, nearly always binding too strongly. Other functionals' values weren't checked against measurements. Levels in wide-gap oxides and nitrides are probably less sure, since they move with the share of exact exchange. The large cell moved about 95% of r²SCAN's levels and bindings by 0.09 eV or less, though it tends to move a layered host's further. Searching 61 defects again, with three times the random moves, found a lower state in HSE06 for 5 of them, by 0.2 to 0.5 eV, and at 7 of 183 stable charges.", "definitions": "The two parts are nearest neighbours of their kinds of site, and an interstitial lies beside its partner or on an atom beside it. A binding energy is the separate parts' energy less the pair's, so it's positive where they attract. At a fixed charge the parts share it in the cheapest way that their counted states allow, which may leave a hole (h⁺) or an electron (e⁻) to the crystal. At a given Fermi level each has its own stable charge, and electrons come and go at that level. A neutral defect is the lowest of its neutral state and its charged ones with their carriers given to the crystal, at the band's edge or self-trapped. Each charge has the lowest sites, shape and spin that were found for it, so a level may join states on unlike sites. Levels are thermodynamic. Stable charges, structures and unlabelled values are HSE06's. A level at or just beyond an edge is of a localised state, and may lie inside the real gap, above all where HSE06's is too narrow. Another functional's values are for the same charges, from its own valence band, and may lie outside its own gap. They're left out where no such state was obtained in it, or its lowest isn't counted. A state isn't counted if a carrier has over 30% of its weight spread on the far half of the atoms, so shallow, hydrogen-like levels are missing, and such a donor or acceptor shows as charged across the gap. Nor is one in which the host breaks down at an extreme charge, by joining its anions with more holes than the parts bring or by further atoms leaving their sites, though most that have a milder charge's shape do count, as do most pairs with v_O at +2. Such states weren't searched in full. A state's energy is its cell's less the perfect cell's, with its electrons exchanged at the valence band's top and no reservoir for its atoms. Its nearest atoms are in Å from its middle. An atom's moment is the spin in its share of the cell, which can be a neighbour's dangling bond's. A small v is a vacancy.", "notes_with_values_in_HSE06_unless_they_name_another_method": [], "band_gap_eV": {"HSE06": 3.14, "r2SCAN": 2.6}, "binding_energies": {"at_fixed_charge": [{"reaction": "N_C(+1) + P_Si(+1) → N_C–P_Si(+2)", "binding_eV": {"HSE06": -1.11, "r2SCAN": -1.1, "r2SCAN_in_the_large_cell": -1.09}}, {"reaction": "N_C(+1) + P_Si(+1) + 2 e⁻ → N_C–P_Si(0)", "binding_eV": {"HSE06": 1.12}}], "by_fermi_level_in_HSE06": [{"fermi_level": "the valence band's top", "reaction": "N_C(+1) + P_Si(+1) → N_C–P_Si(+2)", "binding_eV": {"HSE06": -1.11}}, {"fermi_level": "mid-gap", "reaction": "N_C(+1) + P_Si(+1) → N_C–P_Si(+2)", "binding_eV": {"HSE06": -1.11}}, {"fermi_level": "the conduction band's bottom", "reaction": "N_C(+1) + P_Si(+1) + 2 e⁻ → N_C–P_Si(0)", "binding_eV": {"HSE06": 1.12}}], "between_neutral_defects_in_HSE06": {"binding_eV": {"HSE06": 1.12}, "with_their_carriers_in_the_crystal": ["N_C(+1)", "P_Si(+1)"]}, "further_apart_in_r2SCAN": {"charge": 2, "about": "Some pairings beyond nearest neighbours, on the nearest pair's kinds of site, each relaxed once at its spin, with no search. A negative energy means that it's bound more strongly.", "pairings": [{"sites_apart_Å": 3.61, "energy_above_the_nearest_pair_eV": {"r2SCAN": -0.73}}]}}, "stable_charges_in_HSE06": [2, 0], "charge_transition_levels": [{"transition": "(+2/0)", "above_valence_band_eV": {"HSE06": 2.02, "r2SCAN": 1.6, "r2SCAN_in_the_large_cell": 1.6}, "below_conduction_band_in_HSE06_eV": 1.12}], "levels_of_metastable_charges_between": [{"transition": "(+2/+1)", "above_valence_band_eV": {"HSE06": 2.07, "r2SCAN": 1.56, "r2SCAN_in_the_large_cell": 1.57}, "below_conduction_band_in_HSE06_eV": 1.07}, {"transition": "(+1/0)", "above_valence_band_eV": {"HSE06": 1.98, "r2SCAN": 1.64, "r2SCAN_in_the_large_cell": 1.63}, "below_conduction_band_in_HSE06_eV": 1.16}], "parts_alone": {"N_C": {"stable_charges_in_HSE06": [1], "charge_transition_levels": []}, "P_Si": {"stable_charges_in_HSE06": [1], "charge_transition_levels": []}}, "states": [{"method": "HSE06, with r²SCAN's change to the finer mesh in its energy", "charge": 2, "stable_for_fermi_levels_eV": [0.0, 2.02], "net_spin_μB": 0, "structure": "One N lies on a 4-fold site of C, with 1 P at 1.82 Å and 3 Si at 1.96 to 1.97 Å. One P lies on a 4-fold site of Si, with 3 C at 1.79 to 1.80 Å and 1 N at 1.82 Å. Those two atoms are 1.82 Å apart.", "energy_eV": {"HSE06": -255.004}, "of_which_Kumagai_Oba_correction_eV": 0.692, "nearest_atoms": ["N 0.75 0.43 -0.30", "P -0.75 -0.43 0.30", "C -2.19 0.44 -0.31", "C -0.71 -2.11 -0.31", "C -0.71 -0.41 2.10", "Si 2.38 -0.45 0.31", "Si 0.80 2.29 0.31", "Si 0.80 0.46 -2.27"], "next_state_found": {"method": "HSE06, with r²SCAN's change to the finer mesh in its energy", "higher_by_eV": {"HSE06": 0.03}, "net_spin_μB": 0, "structure": "One N lies on a 4-fold site of C, with 1 P at 1.84 Å and 3 Si at 1.95 Å. One P lies on a 4-fold site of Si, with 3 C at 1.79 to 1.80 Å and 1 N at 1.84 Å. Those two atoms are 1.84 Å apart."}}, {"method": "HSE06, with r²SCAN's change to the finer mesh in its energy", "charge": 1, "stable_for_fermi_levels_eV": null, "net_spin_μB": 1, "structure": "One N lies 0.32 Å from a 4-fold site of C, with 3 Si at 1.80 Å. One P lies on a 4-fold site of Si, with 3 C at 1.80 Å. Those two atoms are 2.44 Å apart. Its largest moments, in μB, are 0.45 on P and 0.18 on N.", "energy_eV": {"HSE06": -252.937}, "of_which_Kumagai_Oba_correction_eV": 0.173}, {"method": "HSE06, with r²SCAN's change to the finer mesh in its energy", "charge": 0, "stable_for_fermi_levels_eV": [2.02, 3.14], "net_spin_μB": 0, "structure": "One N lies on a 4-fold site of C, with 3 Si at 1.78 Å. One P lies 0.74 Å from a 4-fold site of Si, with 3 C at 1.80 Å and 3 Si at 2.50 to 2.52 Å. Those two atoms are 2.91 Å apart.", "energy_eV": {"HSE06": -250.955}, "of_which_Kumagai_Oba_correction_eV": 0, "nearest_atoms": ["N 1.18 0.68 -0.49", "P -1.18 -0.68 0.49", "Si 1.00 0.57 -2.25", "Si 1.00 2.32 0.19", "Si 2.50 -0.29 0.19", "C -2.14 0.56 -0.40", "C -0.58 -0.33 2.15", "C -0.58 -2.13 -0.40", "Si -2.15 -1.24 2.73", "Si -3.67 -0.37 0.26", "Si -2.15 -2.99 0.26"], "next_state_found": {"method": "HSE06, with r²SCAN's change to the finer mesh in its energy", "higher_by_eV": {"HSE06": 0.06}, "net_spin_μB": 0, "structure": "One N lies 0.61 Å from a 4-fold site of C, with 3 Si at 1.73 to 1.76 Å. One P lies on a 4-fold site of Si, with 3 C at 1.83 to 1.85 Å. Those two atoms are 2.67 Å apart."}}], "search": {"charges_tried": [-2, -1, 0, 1, 2, 3, 4], "r2SCAN_relaxations_in_the_small_cell": 352, "r2SCAN_relaxations_in_the_main_cell": 27, "HSE06_relaxations": 14}, "host_crystal": {"lattice": "relaxed in r²SCAN", "primitive_cell_Å": ["3.0775 0.0000 0.0000", "-1.5388 2.6652 0.0000", "0.0000 0.0000 10.0765"], "atoms_Å": ["Si 0.0000 0.0000 10.0762", "Si 0.0000 0.0000 5.0380", "Si 0.0000 1.7768 2.5194", "Si 1.5388 0.8884 7.5577", "C 0.0000 0.0000 1.8885", "C 0.0000 0.0000 6.9268", "C 0.0000 1.7768 4.4143", "C 1.5388 0.8884 9.4526"], "static_permittivity_in_r2SCAN_xx_yy_zz": [9.7, 9.7, 10.4], "supercells": {"small": {"atoms": 96, "nearest_image_Å": 10.7}, "main": {"atoms": 160, "nearest_image_Å": 12.3, "matrix": [[0, 4, 0], [2, -1, -1], [-5, -2, 0]], "k_point": [0.188, 0.145, 0.25]}, "large": {"atoms": 320, "nearest_image_Å": 15.9}}}, "run_times": ["search of many r²SCAN relaxations, four at a time, in the small cell, 11 runs (96 atoms): 436 to 1,101 s each on 16 vCPUs (AMD EPYC).", "r²SCAN relaxation, in the main cell, 29 runs: 27 to 158 s each on 8 vCPUs (AMD EPYC, Intel Xeon).", "HSE06 band edges, in the primitive cell (8 atoms): 8 s on 32 vCPUs (AMD EPYC).", "r²SCAN band edges, in the primitive cell, 2 runs (8 atoms): 6 to 10 s each on 32 vCPUs (AMD EPYC).", "HSE06 relaxation, in the main cell, 15 runs: 5 to 13 s each on one H100.", "r²SCAN single point, in the main cell on 2×2×2 k-points, 22 runs: 26 to 77 s each on 16 vCPUs (AMD EPYC, Intel Xeon).", "r²SCAN single point, in the main cell, 9 runs: 25 to 57 s each on 8 vCPUs (AMD EPYC).", "r²SCAN relaxation, in the large cell: 31 s on 32 vCPUs (AMD EPYC).", "r²SCAN relaxation, in the large cell, 3 runs: 5 to 6 s each on one H100."]}